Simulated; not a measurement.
{"formula": "CsNa2Cl3·2H2O", "space_group": "C2/c", "property": "effective masses", "method": {"name": "r²SCAN without spin–orbit coupling or phonons, as the bare bands' conductivity masses, averaged over each edge's carriers at 300 K", "program": "The DFT code and BoltzTraP2 26.3.1", "known_error": "We have no test on bands as narrow as its holes', whose masses depend strongly on the functional, and whose real carriers often hop as small polarons, while in our tests the electrons' masses of 12 semiconductors were 8% off HSE06's."}, "notes": ["A carrier's mass is the harmonic mean over directions.", "The distance to the next band is the least at one k-point, among the states within 0.1 eV of the edge.", "Values are capped at 50 mₑ. A heavier mass is only rough, and the interpolation's noise can make it far too light.", "Coordinates of k are in the reciprocal axes of the conventional cell.", "The remaining notes are on the crystal's structure and ground state.", "The gap in r²SCAN is typically 20 to 30% too narrow, by our tests."], "values": {"electron_mass_mₑ": 0.44, "electron_masses_by_direction_mₑ": {"at 14° from a": 0.43, "across that direction": 0.44}, "electron_density_of_states_mass_mₑ": 0.43, "effective_density_of_conduction_states_at_300_K_per_cm3": 7.1e+18, "conduction_bottom_at": "Γ", "distance_to_the_next_conduction_band_eV": 1.71, "hole_mass_mₑ": 3.1, "hole_masses_by_direction_mₑ": {"normal to the bc plane": 1.0, "along b": "over 50", "along c": "over 50"}, "hole_density_of_states_mass_mₑ": 11, "effective_density_of_valence_states_at_300_K_per_cm3": 8.6e+20, "valence_top_at": "zone-boundary point k = (1, 0, 0)", "distance_to_the_next_valence_band_eV": 0.1}, "structure": {"cell": {"a": 17.054, "b": 5.806, "c": 10.627, "beta": 127.33}, "sites": [["Cs", "4c", 0.25, 0.25, 0], ["Na", "4a", 0, 0, 0], ["Na", "4e", 0, 0.335, 0.25], ["O", "8f", 0.1071, 0.2962, 0.1811], ["H", "8f", 0.1133, 0.4348, 0.1353], ["H", "8f", 0.1755, 0.251, 0.261], ["Cl", "4e", 0, 0.8199, 0.25], ["Cl", "8f", 0.1584, 0.2677, 0.5736]], "relaxed_in": "r²SCAN", "starting_structure": "a measured one from the Crystallography Open Database"}, "ground_state": {"method": "r²SCAN", "program": "dft", "energy_above_hull_meV_per_atom": 0, "magnetic_order": "none"}, "notes_on_the_results": {"notes": ["The valence band comes within 0.02 eV of its top at Γ too.", "Holes, whose edge lies at the zone-boundary point k = (1, 0, 0): 1.03 mₑ normal to the bc plane, 110 along b and 340 along c, with a harmonic mean of 3.05. Their band comes within 0.02 eV of that edge at Γ, where the gap counts as direct. Their density-of-states mass, with all bands and valleys, is 10.6 mₑ. At the edge's own wavevector, the next band lies 0.26 eV lower. Among the states within 0.1 eV of the edge, that vertical distance falls to about 0.10 eV."]}, "run_times": {"this_property": ["r²SCAN single point with band energies, 5 runs (24 atoms, 24 k-points): from 11 s (bands at 40 k-points) to 32 s (bands at 259 k-points) on 16 vCPUs (AMD EPYC), summing to 1.9 min.", "BoltzTraP2, band interpolation and Boltzmann transport (24 atoms, 8 bands, 553 irreducible k-points): 8 s on 4 vCPUs (Intel Xeon).", "Together these used 31 vCPU-minutes."]}}